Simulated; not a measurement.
{"formula": "CuNiAlF6", "space_group": "P-31c", "property": "relaxed structure and formation energy", "method": {"name": "r²SCAN+U (U = 2.4 eV on Ni)", "program": "dft", "known_error": "On oxides and halides with a U in our tests, it missed measured formation enthalpies by 0.03 eV per atom and volumes by 1% on average. Its competing phases and elements may have used any of our builds. Put on one zero, their energies agreed within 0.13 meV per atom in nine of ten, but about one magnetic run in fifty ended in another state."}, "notes": ["A learned potential took the relaxation's first steps, and DFT finished it. No distortion of lower symmetry was looked for, except any that an order of spins or orbitals brings, so the crystal may be unstable against one.", "The hull is built from a list of measured and predicted phases of these elements, in the same method. Most of those were relaxed by a learned potential and then loosely by DFT, which in a few left the potential's cell as it was.", "The energies of the metals with a U, and of O₂, F₂ and Cl₂, each have a shift that is fitted to measured formation enthalpies.", "In our tests on fluorides of Cr and Co, the method favoured the metal's higher valence by about 0.2 eV per metal atom, which bears on the energy above the hull.", "The formation energy is relative to fcc Cu, Ni's fitted energy, fcc Al and F₂'s fitted energy.", "Our list of phases has no other structure of this formula, so none was compared.", "In our tests on five chlorides and bromides, the gap in r²SCAN with a U was up to 1.5 eV too narrow. We have tested no fluoride, whose gap may be several eV too narrow.", "r²SCAN+U can choose the wrong magnetic order, or give one to a crystal that really has none."], "caution": "Some of these results are doubtful; see the notes after them.", "values": {"formation_energy_eV_per_atom": -2.667, "energy_above_hull_meV_per_atom": 138, "band_gap_eV": 1.03, "gap_is_direct": false, "least_direct_gap_eV": 1.04, "density_g_per_cm3": 4.26, "volume_Å3_per_atom": 11.39, "magnetic_order": "antiferromagnetic", "kind_of_order_is_decided_in_this_method": false, "net_moment_μB_per_formula_unit": 0.0, "dimensions_of_bonding": 3, "is_polar": false, "nearest_neighbours_Å": {"Al–F": 1.82, "Ni–F": 2.01, "Cu–F": 2.25}, "neighbours": {"Cu": "6 F at 2.25 Å [CuF₆ octahedron]", "Ni": "6 F at 2.01 Å [NiF₆ octahedron, angles 75 to 97°]", "Al": "6 F at 1.82 Å [AlF₆ octahedron, angles 85 to 92°]", "F": "1 Al at 1.82 Å, 1 Ni at 2.01 Å and 1 Cu at 2.25 Å"}, "shortest_distances_of_other_pairs_Å": {"Ni–Al": 2.93, "Cu–Ni": 3.72, "Cu–Al": 3.72}, "lowest_mixture_of_other_formulas": [{"formula": "AlF3", "space_group": "R-3c", "share_of_atoms": 0.444, "formation_energy_eV_per_atom": -3.886, "structure_is_from": "the Materials Project"}, {"formula": "NiF2", "space_group": "P4_2/mnm", "share_of_atoms": 0.333, "formation_energy_eV_per_atom": -2.309, "structure_is_from": "the Materials Project"}, {"formula": "CuF2", "space_group": "P2_1/c", "share_of_atoms": 0.167, "formation_energy_eV_per_atom": -1.847, "structure_is_from": "the Materials Project"}, {"formula": "Cu", "share_of_atoms": 0.056}], "energy_above_that_mixture_meV_per_atom": 138}, "structure": {"cell": {"a": 5.07, "c": 9.211}, "sites": [["Cu", "2b", 0, 0, 0], ["Ni", "2c", "1/3", "2/3", 0.25], ["Al", "2d", "2/3", "1/3", 0.25], ["F", "12i", 0.0292, 0.3767, 0.6402]], "relaxed_in": "r²SCAN+U (U = 2.4 eV on Ni)", "before_relaxation": {"source": "a calculated one from the Alexandria database", "space_group": "P-31c", "cell": {"a": 5.132, "c": 9.41}, "sites": [["Cu", "2b", 0, 0, 0], ["Ni", "2c", "1/3", "2/3", 0.25], ["Al", "2d", "2/3", "1/3", 0.25], ["F", "12i", 0.0286, 0.3773, 0.6414]]}}, "notes_on_the_results": {"notes": ["The lowest orders that were compared lie within 1 meV per magnetic atom of each other, so in this method the crystal would order only below about 10 K, if at all, unless other pairs of spins couple more strongly.", "Through its 6 F, Cu shares corners with 6 Ni and 6 Al. Through its 6 F, Ni shares edges with 3 Al, and corners with 6 Cu. Through its 6 F, Al shares edges with 3 Ni, and corners with 6 Cu.", "The magnetic order is undecided, since the lowest states are too close to rank with confidence.", "Occupations of the d shells' natural orbitals, out of 1 for each spin, with U = 2.4 eV on Ni: Ni, majority 1.00 × 5 and minority 1.00 × 3, 0.11 × 2.", "The band gap is indirect, from a point near k = (0.33, 0.31, 0.35) to L. The least direct gap lies at M. Here k is in the reciprocal axes of the conventional cell."]}, "run_times": {"relaxation_and_ground_state": ["The learned potential PET-OMat, first guess at the structure, which DFT may not use (18 atoms): 9 s on 4 vCPUs (AMD EPYC).", "r²SCAN+U single point, 4 runs (18 atoms): from 10 s (144 k-points, light settings) to 31 s (144 k-points, spin-polarised, light settings) on 4 vCPUs, summing to 77 s.", "r²SCAN+U single point, 6 runs (spin-polarised): from 11 s (18 atoms, 256 k-points) to 32 s (36 atoms, 72 k-points, light settings) on 16 vCPUs (AMD EPYC), summing to 2.2 min.", "r²SCAN+U relaxation, 2 runs (18 atoms, spin-polarised): 11 s (144 k-points, 2 steps) and 15 s (48 k-points, 7 steps) on 16 vCPUs (AMD EPYC).", "r²SCAN+U single point with band energies, 3 runs (18 atoms, 256 k-points, spin-polarised): from 20 s (bands at 21 k-points) to 27 s (bands at 51 k-points) on 16 vCPUs (AMD EPYC), summing to 70 s.", "Together these used 67 vCPU-minutes."]}}